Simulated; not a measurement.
{"formula": "Pt6AuAl", "space_group": "P4/mmm", "property": "optical response and colour of a metal", "method": {"name": "r²SCAN", "program": "dft", "known_error": "In our tests on 21 metals, its reflectance near 633 nm missed the measured one by 4 percentage points in the median, but by 19 to 28 in copper, TiN and AuAl₂, and in an earlier test by 38 in VN."}, "notes": ["The spectrum is that of independent particles, without local fields or spin–orbit coupling. The free electrons' damping isn't calculated, but taken as 0.1 eV. The transitions between bands are smeared by 0.1 eV, and their lifetimes, which would smooth peaks and dips, are left out.", "A reflectance is a flat surface's at normal incidence, and the colour is that of its mirror reflection in daylight. They and ε are means over polarisations. The film is free-standing and has that mean ε, and the sunlight is AM1.5G. The sphere is far smaller than the wavelength, and a value for a range is a mean over photon energy.", "The lowest plasmon is taken as the first energy at which ε₁ rises through zero with an ε₂ under 2, or under 5 if that zero is sharp."], "structure": {"cell": {"a": 3.925, "c": 7.93}, "sites": [["Pt", "1a", 0, 0, 0], ["Pt", "1b", 0, 0, 0.5], ["Pt", "4i", 0, 0.5, 0.262], ["Au", "1c", 0.5, 0.5, 0], ["Al", "1d", 0.5, 0.5, 0.5]], "relaxed_in": "r²SCAN", "starting_structure": "a calculated one from the Alexandria database"}, "values": {"unscreened_plasma_energy_of_free_electrons_eV": 5.77, "least_unscreened_plasma_energy_over_polarisations_eV": 5.36, "polarisation_of_plasmon_and_onset": "across c", "lowest_plasmon_eV": null, "interband_onset_eV": null, "reflectance_percent": {"450 nm": 61, "550 nm": 65, "633 nm": 66, "650 nm": 66}, "permittivity_at_633_nm": {"ε1": -10, "ε2": 24}, "interband_ε2": {"0.5 eV": 100, "0.75 eV": 63, "1 eV": 39, "1.25 eV": 31, "1.5 eV": 26, "2 eV": 23, "3 eV": 12, "5 eV": 5.1}, "plasmonic_quality_−ε1/ε2_at_633_nm": 0.43, "colour_CIELAB": {"L*": 85, "a*": -1, "b*": 3, "C*": 3}, "sunlight_absorbed_by_an_opaque_piece_percent": 30, "daylight_through_a_10_nm_film_percent": 20, "width_of_hyperbolic_range_eV": 0.0, "absorption_of_a_small_sphere_in_water_um2_per_um3": {"400 to 700 nm": 15, "700 to 1350 nm": 3.7}, "mean_interband_ε2_from_800_to_2500_nm": 47}, "ground_state": {"method": "r²SCAN", "program": "dft", "energy_above_hull_meV_per_atom": 44, "magnetic_order": "none"}, "notes_on_the_results": {"notes": ["The free electrons' plasma energy is 5.77 eV (6.0 across c and 5.4 along c). The plasmon is given for light polarised across c, where the crystal conducts best. That polarisation's ε₁ first rises through zero at 5.39 eV, but with an ε₂ of 5.3 that is too damped to count as a plasmon. That polarisation has no plasmon up to 24 eV.", "For light polarised across c, the ε₂ of the transitions between bands is already over 1 at 0.3 eV, the lowest energy that is looked at, so no onset is given.", "At 633 nm, depending on the polarisation, it reflects 68% across c and 63% along c, a contrast of 5 points.", "The absorption of a small sphere of it in water has no strong, clear peak between 0.5 and 5 eV, but rises to 80 μm² per μm³ by 5 eV. The sphere's plasmon needs ε₁ near −3.5 and a small ε₂.", "From 5.56 eV to 5.65 eV, ε₁ is negative for one polarisation and positive for another. But to count as hyperbolic it has to be larger in size than ε₂ in both, and no such range is 0.05 eV wide. Within that stretch it comes nearest at 5.60 eV, where ε is 0.10 + 5.5i across c and −0.06 + 5.2i along c."]}, "run_times": {"this_property": ["r²SCAN single point with independent-particle optics (8 atoms, 486 k-points, 135 bands, k·p interpolation between the k-points): 83 s on 4 vCPUs (AMD EPYC)."]}}